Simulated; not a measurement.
{"formula": "K3SbS4", "space_group": "Cmc2_1", "property": "band gap under pressure", "method": {"name": "r²SCAN+rVV10, from cells of slightly less and more volume with the shape and atoms relaxed, at 0 K", "program": "dft", "known_error": "In our tests of r²SCAN on nine mostly stiff crystals without moments, the gap's dE/d ln V was on average 1.0 eV from the measured one and its dE/dP 7 meV per GPa, though a soft crystal's error per GPa can be many times that."}, "notes": ["The slopes leave out spin–orbit coupling, which can change them.", "The remaining notes are on the crystal's structure and ground state.", "The gap in r²SCAN+rVV10 is typically 20 to 30% too narrow, by our tests."], "caution": "Some of these results are doubtful; see the notes after them.", "values": {"gap_slope_with_pressure_meV_per_GPa": null, "gap_slope_with_log_volume_eV": null, "least_direct_gap_slope_with_log_volume_eV": null, "hydrostatic_bulk_modulus_GPa": 19.2}, "structure": {"cell": {"a": 10.585, "b": 11.229, "c": 7.64}, "sites": [["K", "4a", 0, 0.2026, 0], ["K", "8b", 0.2235, 0.4698, 0.0091], ["Sb", "4a", 0, 0.2552, 0.5009], ["S", "4a", 0, 0.07, 0.356], ["S", "4a", 0, 0.4106, 0.294], ["S", "8b", 0.1808, 0.2707, 0.6776]], "relaxed_in": "r²SCAN+rVV10", "starting_structure": "a measured one from the Crystallography Open Database"}, "ground_state": {"method": "r²SCAN+rVV10", "program": "dft", "energy_above_hull_meV_per_atom": 0, "band_gap_eV": 2.67, "band_gap_with_spin_orbit_eV": 2.66, "magnetic_order": "none"}, "notes_on_the_results": {"notes": ["With 2% less and more volume (steps of 0.02 in ln V), and the shape and atoms relaxed, the pressure changes by +0.40 and −0.37 GPa, which is a bulk modulus of 19.2 GPa. Each 1% of volume changes a by 0.32%, b by 0.39% and c by 0.29%.", "The r²SCAN+rVV10 gap changes by −8 meV when squeezed and by −9 meV when stretched. Those make no single slope. The squeezed side alone gives a dE/d ln V of 0.40 eV and the stretched side −0.44, and neither counts as a result.", "The least direct gap changes by −8 meV when squeezed and by −9 meV when stretched. Those make no single slope. The squeezed side alone gives a dE/d ln V of 0.40 eV and the stretched side −0.44, and neither counts as a result."]}, "run_times": {"this_property": ["r²SCAN+rVV10 relaxation in a fixed cell, 8 runs (16 atoms, 96 k-points): from 10 s (1 step) to 36 s (5 steps) on 16 vCPUs (AMD EPYC), summing to 2.9 min.", "r²SCAN+rVV10 single point with band energies, 3 runs (16 atoms, 3×3×3 k-mesh, bands at 24 k-points): 9 to 11 s each on 16 vCPUs (AMD EPYC), summing to 31 s.", "Together these used 55 vCPU-minutes."]}}